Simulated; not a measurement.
{"formula": "CaYF5", "space_group": "C2/c", "property": "band gap under pressure", "method": {"name": "r²SCAN, from cells of slightly less and more volume with the shape and atoms relaxed, at 0 K", "program": "dft", "known_error": "In our tests of r²SCAN on nine mostly stiff crystals without moments, the gap's dE/d ln V was on average 1.0 eV from the measured one and its dE/dP 7 meV per GPa, though a soft crystal's error per GPa can be many times that."}, "notes": ["The remaining notes are on the crystal's structure and ground state.", "The gap of a halide in r²SCAN is typically 25 to 35% too narrow, by our tests."], "caution": "Some of these results are doubtful; see the notes after them.", "values": {"gap_slope_with_pressure_meV_per_GPa": 24.6, "gap_slope_with_log_volume_eV": -2.01, "least_direct_gap_slope_with_log_volume_eV": -2.01, "hydrostatic_bulk_modulus_GPa": 81.8}, "structure": {"cell": {"a": 4.204, "b": 15.231, "c": 5.536, "beta": 94.11}, "sites": [["Ca", "4e", 0, 0.1804, 0.25], ["Y", "4e", 0, 0.4222, 0.25], ["F", "4e", 0, 0.8721, 0.25], ["F", "8f", 0.0019, 0.3054, 0.9957], ["F", "8f", 0.2406, 0.4576, 0.6119]], "relaxed_in": "r²SCAN", "starting_structure": "a guess, made by putting other elements into another crystal's structure, and relaxing or resizing it with learned potentials"}, "ground_state": {"method": "r²SCAN", "program": "dft", "energy_above_hull_meV_per_atom": 51, "band_gap_eV": 7.98, "magnetic_order": "none"}, "notes_on_the_results": {"notes": ["With 2% less and more volume (steps of 0.02 in ln V), and the shape and atoms relaxed, the pressure changes by +1.73 and −1.55 GPa, which is a bulk modulus of 81.8 GPa. Each 1% of volume changes a by 0.32%, b by 0.27% and c by 0.44%, and the angles too.", "The r²SCAN gap changes by +37 meV when squeezed and by −43 meV when stretched, so dE/d ln V is −2.01 eV and dE/dP is 24.6 meV per GPa.", "The gap stays direct, so the least direct gap has nearly the same slope.", "Its elastic constants didn't settle whether the structure is mechanically stable, and these results are for it with its symmetry kept."]}, "run_times": {"this_property": ["r²SCAN relaxation in a fixed cell, 7 runs (14 atoms, 216 k-points): from 8 s (2 steps) to 19 s (5 steps) on 16 vCPUs (AMD EPYC), summing to 1.7 min.", "r²SCAN single point with band energies, 3 runs (14 atoms, bands at 64 k-points): from 13 s to 17 s (both of those: 48 k-points) on 4 vCPUs (AMD EPYC), summing to 47 s.", "Together these used 30 vCPU-minutes."]}}